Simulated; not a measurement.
{"formula": "BaSb2", "space_group": "P2_1/m", "property": "plasma frequency and Fermi velocity", "method": {"name": "r²SCAN+rVV10", "program": "The DFT code and BoltzTraP2 26.3.1", "known_error": "In our tests on 28 metals, its plasma frequencies missed the measured ones by 13% in the median and were mostly too high, most of all in the magnets Fe and FeSn, at 1.7 and 2.6 times the measured."}, "notes": ["BoltzTraP2 interpolated the bands from 5022 irreducible k-points. The sums over the Fermi surface are at 300 K, without spin–orbit coupling. The plasma frequency is Drude's, unscreened. All electrons are taken to have one mean free path λ, which isn't calculated. Correlations that make electrons heavier are left out."], "caution": "Some of these results are doubtful; see the notes after them.", "values": {"plasma_frequency_eV": 0.81, "rms_fermi_velocity_1e5_m_per_s": 3.26, "resistivity_times_mean_free_path_1e-16_ohm_m2": 267, "lowest_plasma_frequency_eV": 0.58, "highest_plasma_frequency_eV": 0.97, "resistivity_times_mean_free_path_along_best_axis_1e-16_ohm_m2": 209, "resistivity_times_mean_free_path_along_worst_axis_1e-16_ohm_m2": 440}, "structure": {"cell": {"a": 11.649, "b": 4.386, "c": 12.634, "beta": 100.28}, "sites": [["Ba", "2e", 0.0537, 0.25, 0.2675], ["Ba", "2e", 0.3838, 0.25, 0.5978], ["Ba", "2e", 0.7178, 0.25, 0.9358], ["Sb", "2e", 0.0532, 0.25, 0.9497], ["Sb", "2e", 0.071, 0.25, 0.5501], ["Sb", "2e", 0.4033, 0.25, 0.8796], ["Sb", "2e", 0.3911, 0.25, 0.2799], ["Sb", "2e", 0.7165, 0.25, 0.6207], ["Sb", "2e", 0.7398, 0.25, 0.219]], "relaxed_in": "r²SCAN+rVV10", "starting_structure": "a measured one from the Crystallography Open Database"}, "ground_state": {"method": "r²SCAN+rVV10", "program": "dft", "energy_above_hull_meV_per_atom": 0, "magnetic_order": "none"}, "notes_on_the_results": {"notes": ["The plasma frequency is 0.97 eV along b, 0.81 at 8° from [101] and 0.58 at 3° from [10−1], with a root mean square of 0.81. On their own k-mesh, these sums have 0.082 states per eV and atom at the Fermi level.", "The resistivity times λ is 209 × 10⁻¹⁶ Ω m² along b, 238 at 10° from [101] and 440 at 6° from [10−1], with a harmonic mean of 267.", "In this method it has few carriers, whose number rests on a slight overlap of the bands, so these figures are only rough.", "The remaining notes are on the crystal's structure and ground state.", "Learned potentials relaxed some other structures of this formula and put them higher, and DFT didn't calculate them, so one may still be lower.", "The ground state's bands, in r²SCAN+rVV10, touch or overlap only slightly, and that functional can close a real gap."]}, "run_times": {"this_property": ["r²SCAN+rVV10 single point with band energies, 15 runs (18 atoms, 84 k-points): from 20 s (bands at 39 k-points) to 4.4 min (bands at 1,256 k-points) on 16 vCPUs (AMD EPYC), summing to 26 min.", "BoltzTraP2, band interpolation and Boltzmann transport, 5 runs (18 atoms, 8 bands): from 2 s (39 irreducible k-points) to 17 s (1,782 irreducible k-points) on 4 vCPUs, summing to 29 s.", "BoltzTraP2, band interpolation and Boltzmann transport (18 atoms, 8 bands, 5,022 irreducible k-points): 2.8 min on 32 vCPUs (AMD EPYC).", "Together these used 8.4 vCPU-hours."]}}